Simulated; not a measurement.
{"formula": "Li2CdSiO4", "space_group": "Pmn2_1", "property": "surface energy and band edges", "of": {"face": "(0 1 0)", "termination": "Li2O2, with O at 0.62 Å beneath it as cut"}, "method": {"name": "r²SCAN on a slab, with HSE06 for the band edges that are marked so", "program": "dft", "known_error": "In our tests on ten faces, ionisation energies were on average 0.4 eV off in HSE06 and 0.8 in r²SCAN, and up to 1.1 and 1.7 too low (MgO), and seven faces' affinities 0.3 and 0.4 eV off on average, and up to 0.9 and 1.2; the surface energy is untested."}, "notes": ["The band edges are the crystal's own, and leave out the face's states in the gap.", "The cut breaks 12.2 Li–O (1.94 Å) bonds per nm², for the two new faces together.", "The slab is bare and stoichiometric. A learned potential (PET-OMat) chose its cut and starting positions, from which r²SCAN relaxed it, with its middle held. A reconstruction may have been missed.", "The remaining notes are on the crystal's structure and ground state.", "The gap in r²SCAN is typically 20 to 30% too narrow, by our tests."], "values": {"surface_energy_J_per_m2": 0.56, "ionisation_energy_eV": 6.34, "electron_affinity_eV": 2.86, "ionisation_energy_hse06_eV": 7.1, "electron_affinity_hse06_eV": 2.53, "gap_at_face_eV": 3.32, "filled_surface_states_above_valence_top_eV": 0.16, "tensile_surface_stress_averaged_over_directions_N_per_m": -0.1, "outer_atoms_move_out_from_slab_middle_A": {"O": -0.07, "Li": -0.16}}, "structure": {"cell": {"a": 6.505, "b": 5.323, "c": 5.043}, "sites": [["Li", "4b", 0.2495, 0.1703, 0], ["Cd", "2a", 0, 0.3226, 0.4962], ["Si", "2a", 0, 0.6871, 0.0071], ["O", "2a", 0, 0.3854, 0.9329], ["O", "2a", 0, 0.7112, 0.3305], ["O", "4b", 0.2024, 0.8272, 0.8831]], "relaxed_in": "r²SCAN", "starting_structure": "a calculated one from the Materials Cloud three-dimensional crystals database, as copied in the data set Massive Atomic Diversity", "slab": {"atoms": 48, "thickness_A": 16.0, "surface_cell": {"a": 5.04, "b": 6.51, "gamma": 90.0}}}, "ground_state": {"method": "r²SCAN", "program": "dft", "energy_above_hull_meV_per_atom": 0, "magnetic_order": "none"}, "run_times": {"this_property": ["The learned potential PET-OMat, first guess at the structure, which DFT may not use (16 atoms): 8 s on 4 vCPUs (AMD EPYC).", "The learned potential PET-OMat, screening and relaxations of candidate slabs, 3 runs (at most 128 atoms): from 2.6 min (1 face) to 11 min (13 faces) on 16 vCPUs (AMD EPYC), summing to 17 min.", "r²SCAN relaxation in a fixed cell, 6 runs (cell with vacuum): from 17 s (32 atoms, 12 k-points, 5 steps) to 2.3 min (128 atoms, 8 k-points, 5 steps) on 16 vCPUs (Intel Xeon), summing to 5.2 min.", "r²SCAN single point, 7 runs: from 14 s (16 atoms, 72 k-points) to 2.3 min (48 atoms, 16 k-points, cell with vacuum) on 4 vCPUs (Intel Xeon), summing to 6.4 min.", "r²SCAN single point, 5 runs (cell with vacuum): from 17 s (80 atoms, 3 k-points) to 68 s (128 atoms, 8 k-points) on 16 vCPUs (Intel Xeon), summing to 3.5 min.", "r²SCAN single point with band energies, 3 runs (cell with vacuum): from 37 s (48 atoms, 16 k-points, bands at 22 k-points) to 4.3 min (128 atoms, 8 k-points, bands at 18 k-points) on 16 vCPUs (Intel Xeon), summing to 6.7 min.", "r²SCAN single point with band energies, 2 runs (16 atoms, bands at 1 k-point): 16 s (54 k-points) and 18 s (36 k-points) on 4 vCPUs (Intel Xeon).", "HSE06 single point with band energies (16 atoms, 36 k-points, bands at 3 k-points): 16 s on 16 vCPUs (Intel Xeon).", "HSE06 single point, 3 runs (cell with vacuum): from 16 s (32 atoms, 6 k-points) to 2.1 min (48 atoms, 6 k-points) on 16 vCPUs, summing to 3.5 min.", "Together these used 10 vCPU-hours.", "These runs were for 3 cuts of its faces together."]}}